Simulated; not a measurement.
{"formula": "CaLa2Se4", "space_group": "I-42d", "property": "band gap under pressure", "method": {"name": "r²SCAN+rVV10, from cells of slightly less and more volume with the shape and atoms relaxed, at 0 K", "program": "dft", "known_error": "In our tests of r²SCAN on nine mostly stiff crystals without moments, the gap's dE/d ln V was on average 1.0 eV from the measured one and its dE/dP 7 meV per GPa, though a soft crystal's error per GPa can be many times that."}, "notes": ["The remaining notes are on the crystal's structure and ground state.", "The gap in r²SCAN+rVV10 is typically 20 to 30% too narrow, by our tests."], "values": {"gap_slope_with_pressure_meV_per_GPa": -43.4, "gap_slope_with_log_volume_eV": 2.69, "least_direct_gap_slope_with_log_volume_eV": 1.51, "hydrostatic_bulk_modulus_GPa": 61.9}, "structure": {"cell": {"a": 8.986, "c": 9.066}, "sites": [["Ca", "4a", 0, 0, 0], ["La", "8d", 0.3713, 0.25, 0.125], ["Se", "16e", 0.073, 0.18, 0.3025]], "relaxed_in": "r²SCAN+rVV10", "starting_structure": "a calculated one, made by putting other elements into a structure from the Materials Project or the Crystallography Open Database and relaxing it with the learned potential PET-OMat"}, "ground_state": {"method": "r²SCAN+rVV10", "program": "dft", "energy_above_hull_meV_per_atom": 6, "band_gap_eV": 2.15, "magnetic_order": "none"}, "notes_on_the_results": {"notes": ["With 2% less and more volume (steps of 0.02 in ln V), and the shape and atoms relaxed, the pressure changes by +1.30 and −1.18 GPa, which is a bulk modulus of 61.9 GPa. Each 1% of volume changes a by 0.33% and c by 0.34%.", "The r²SCAN+rVV10 gap changes by −54 meV when squeezed and by +53 meV when stretched, so dE/d ln V is 2.69 eV and dE/dP is −43.4 meV per GPa.", "The least direct gap changes by −31 meV when squeezed and by +30 meV when stretched, so its dE/d ln V is 1.51 eV and its dE/dP is −24.5 meV per GPa."]}, "run_times": {"this_property": ["r²SCAN+rVV10 relaxation in a fixed cell, 5 runs (14 atoms, 5×5×5 k-mesh): from 12 s (1 step) to 22 s (4 steps) on 16 vCPUs (AMD EPYC), summing to 86 s.", "r²SCAN+rVV10 single point with band energies, 3 runs (14 atoms, 3×3×3 k-mesh): from 23 s (bands at 13 k-points) to 26 s (bands at 14 k-points) on 4 vCPUs, summing to 73 s.", "Together these used 28 vCPU-minutes."]}}